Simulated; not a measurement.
{"formula": "FeSbO4", "space_group": "I-4m2", "property": "band gap", "method": {"name": "HSE06, without phonons or spin–orbit coupling, but for the values that name the coupling", "program": "dft", "known_error": "In our tests on 44 magnetic insulators of 3d metals, HSE06 missed the measured gap, mostly an edge of absorption, by 0.7 eV on average, and was usually too wide."}, "notes": ["Whether the gap is direct is judged in the zone of the magnetic cell, which is twice as large as the crystal's primitive cell and folds its bands.", "Excitations within a partly filled d shell can absorb light far below this gap.", "That is with the moments along c, and is only an estimate, since a magnet's band edges may be other states in the two methods.", "The remaining notes are on the crystal's structure and ground state.", "r²SCAN+U can choose the wrong magnetic order, or give one to a crystal that really has none."], "caution": "The crystal's structure or ground state is in some doubt; see the notes after the results.", "structure": {"cell": {"a": 3.884, "c": 9.873}, "sites": [["Fe", "2a", 0, 0, 0], ["Sb", "2c", 0, 0.5, 0.25], ["O", "4e", 0, 0, 0.2108], ["O", "4f", 0, 0.5, 0.0517]], "relaxed_in": "r²SCAN+U (U = 2.5 eV on Fe)", "starting_structure": "a calculated one from the Alexandria database"}, "values": {"band_gap_eV": 4.04, "gap_type": "direct", "least_direct_gap_eV": 4.04, "band_gap_with_spin_orbit_eV": 4.04, "sizes_of_the_largest_moments_within_atomic_spheres_μB": {"Fe": 4.02}}, "ground_state": {"method": "r²SCAN+U", "program": "dft", "energy_above_hull_meV_per_atom": 48, "band_gap_eV": 3.05, "band_gap_with_spin_orbit_eV": 3.05, "magnetic_order": "antiferromagnetic"}, "notes_on_the_results": {"notes": ["Spin–orbit coupling doesn't change the gap in r²SCAN+U on this structure, and so is taken not to change HSE06's.", "The remaining notes are on the crystal's structure and ground state.", "The crystal lies 48 meV per atom above another structure of this formula, one from the Materials Project in space group I4_1md."]}, "run_times": {"this_property": ["HSE06 single point with band energies (12 atoms, 36 k-points, bands at 7 k-points, spin-polarised): 27 s on 16 vCPUs (AMD EPYC)."]}}